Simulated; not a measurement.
{"formula": "Ta2VSe2S4", "space_group": "R3m", "property": "phonon-limited electrical resistivity", "method": {"name": "Harmonic phonons and their coupling to each spin's electrons by linear response in PBEsol, without spin–orbit coupling, and then the Boltzmann equation with the spins held in the ground state's order, whose result our own script scales to the converged plasma energies", "program": "dft", "known_error": "It leaves out magnons and disorder of the spins, and in our tests it gave 0.24 to 0.79 times the measured resistivities of seven magnets that are ordered at 300 K, and Fe's current a polarisation of 21%, against 77% measured in a film (arXiv:2412.20531)."}, "notes": ["The mesh of phonons stands for a supercell 11 Å wide.", "Magnons and disorder of the spins are left out. They add to the resistivity and mix the two spins' currents, the more so the nearer the ordering temperature is, which isn't calculated here. Spin–orbit coupling, which mixes the spins, is left out too, and may matter with Ta.", "A magnet's phonons are interpolated plainly, with no correction from the mesh for the Fermi surface, which can put λ a fifth or more off.", "These numbers are for spins that are held in order, which can itself make directions differ. If the real crystal orders only below 300 K, or not at all, then at 300 K its current isn't polarised, and any disordered moments may scatter more than the phonons do.", "It's in PBEsol since we don't run r²SCAN's linear response on magnets.", "The remaining notes are on the crystal's structure and ground state.", "Without a U, r²SCAN+rVV10 can turn an insulating sulfide or selenide with moments into a metal, as r²SCAN did GaV₄S₈ in our tests, though most such metals had no gap in HSE06 either.", "r²SCAN+rVV10 can give a metal moments that are too large, or that the real one lacks, and can choose the wrong order."], "caution": "The crystal's structure or ground state is in some doubt; see the notes after the results.", "values": {"resistivity_300K_microohm_cm": 180, "principal_resistivity_300K_microohm_cm": [130, 130, 1100], "current_weighted_mean_free_path_300K_nm": null, "currents_spin_polarisation_towards_the_majority_percent": 13, "largest_size_of_that_polarisation_along_any_direction_percent": 97, "carriers_by_spin": {"majority": {"plasma_energy_eV": 1.8, "states_at_fermi_level_per_eV_per_atom": 0.33, "electron_phonon_coupling_lambda": 1.22, "transport_electron_phonon_coupling": 1.36}, "minority": {"plasma_energy_eV": 1.7, "states_at_fermi_level_per_eV_per_atom": 0.28, "electron_phonon_coupling_lambda": 1.46, "transport_electron_phonon_coupling": 1.57}}}, "structure": {"cell": {"a": 3.328, "c": 56.117}, "sites": [["Ta", "3a", 0, 0, 0], ["Ta", "3a", 0, 0, 0.4433], ["V", "3a", 0, 0, 0.2211], ["Se", "3a", 0, 0, 0.8596], ["Se", "3a", 0, 0, 0.9159], ["S", "3a", 0, 0, 0.0822], ["S", "3a", 0, 0, 0.1377], ["S", "3a", 0, 0, 0.3056], ["S", "3a", 0, 0, 0.361]], "relaxed_in": "r²SCAN+rVV10", "starting_structure": "a calculated one from the Alexandria database"}, "ground_state": {"method": "r²SCAN+rVV10", "program": "dft", "energy_above_hull_meV_per_atom": 30, "magnetic_order": "ferromagnetic", "kind_of_order_is_decided_in_this_method": false}, "notes_on_the_results": {"notes": ["The values aren't for the structure given, but for the one to which it relaxes again in PBEsol without dispersion forces, where its volume is 2.7% smaller. The moments within its atoms' spheres are 54% below the ground state's, and its net moment is 0.93 μB per formula unit, against the ground state's 2.35.", "The resistivity that is given without an axis is the inverse of the conductivity's mean over directions, any mean free path is a mean too, and each plasma energy a root mean square. The mean free path, weighted by the current, comes out at 2.44 nm, far over the 0.801 that λ_tr and the carriers' speeds give, so it isn't among the values. A few carriers with next to nowhere to scatter to probably swamp its mean, and may make the resistivity too low. The main carriers' path is so short that a real crystal's resistivity would begin to saturate.", "The current is shared between the spins by Ziman's formula, as if only phonons scattered, and no collision flipped a spin. Its polarisation is then +13% in the mean over directions, and runs from +6% to +97% with the direction.", "Any mean free path isn't scaled to the converged plasma energies, and its convergence wasn't checked. With an eighth of the points on the mesh for the Fermi surface, the resistivity differs by up to 7%. For a spin that carries much of the current, the density of states on the mesh for the Fermi surface is 8% below the converged one, so λ is probably about as much too low. The phonons' own mesh wasn't refined. At q = (0, 0, 1.5), q = (0, 0.5, 1) and q = (−0.5, 0.5, 0.5) in the reciprocal axes of the cell that is given, where a distortion would double the primitive cell, the phonons are merely interpolated, so an instability there could be missed.", "The remaining notes are on the crystal's structure and ground state.", "The crystal's relaxation began in space group P3m1 with 9 atoms in the primitive cell, and didn't keep that symmetry.", "The magnetic order is undecided, since the lowest states are too close to rank with confidence."]}, "run_times": {"this_property": ["PBEsol single point (9 atoms, 64 k-points, spin-polarised): 15 s on 4 vCPUs (AMD EPYC).", "PBEsol relaxation, 2 runs (9 atoms, spin-polarised): 35 s (242 k-points, 8 steps) and 42 s (512 k-points, 5 steps) on 16 vCPUs (Intel Xeon).", "PBEsol DFPT electron–phonon coupling with its ground state and Boltzmann resistivity (9 atoms, 324 k-points, 12-point q-mesh, 6,144-point fine k- and q-mesh, spin-polarised): 82 min on 60 vCPUs (AMD EPYC).", "Together these used 82 vCPU-hours."]}}